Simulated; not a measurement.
{"formula": "Sr2Ca4As3F2", "space_group": "I4/mmm", "property": "Bader charges", "method": {"name": "r²SCAN, with Bader's analysis of the density", "program": "our DFT code", "known_error": "In our tests on over 100 crystals, our DFT code's and VASP's mean charges of an element differed by 0.01 e in the median, and by about 0.3 e at most, in perchlorates, where our DFT code's match a calculation with all the electrons."}, "notes": ["Sites are numbered by element in the order of the structure's list, and are given only where an element's atoms differ by 0.05 e or more.", "A Bader charge is not an oxidation state: in a salt it's usually smaller, and in an alloy it also counts how the atoms share the space.", "Our own script averages the atoms' charges, and gives any maximum of the density on a bond between two like atoms of a non-metal or metalloid to those atoms.", "Electrons between the atoms, as in an electride, count as an atom's unless the density has a maximum there."], "structure": {"cell": {"a": 4.662, "c": 24.109}, "sites": [["Sr", "4e", 0, 0, 0.2993], ["Ca", "8g", 0, 0.5, 0.0771], ["As", "2a", 0, 0, 0], ["As", "4e", 0, 0, 0.1675], ["F", "4e", 0, 0, 0.4047]], "relaxed_in": "r²SCAN", "starting_structure": "a calculated one from the Alexandria database"}, "values": {"mean_charges_e": {"Sr": 1.42, "Ca": 1.39, "As": -2.2, "F": -0.91}, "charges_of_unlike_sites_e": {"As1": -2.33, "As2": -2.13}, "mean_basin_volumes_Å3": {"Sr": 21.3, "Ca": 13.9, "As": 45.2, "F": 14.0}}, "ground_state": {"method": "r²SCAN", "program": "our DFT code", "energy_above_hull_meV_per_atom": 64, "magnetic_order": "none"}, "run_times": {"this_property": ["Our DFT code, r²SCAN single point with Bader charges (11 atoms, 324 k-points): 28 s on 4 vCPUs (AMD EPYC)."]}}